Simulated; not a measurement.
{"material": "amorphous SiO₂/largely crystalline HfO₂ with an oxide layer of Zr", "family": "dipole layers between amorphous silica and largely crystalline hafnia", "design": {"dopant": "Zr", "codopant": null, "share": 50}, "added_cations_1e14_per_cm2": {"Zr": 7.26}, "method": "Learned potentials made this structure. NEP89 quenched the two films, and PET-MAD relaxed them, and then, with every mass set to 25 u, melted the middle of the stack at 5000 K, held it at 3200 K for 4.5 ps, cooled it to 1400 K in 9 ps and then to 100 K, and relaxed it. r²SCAN at 500 eV (PAW, Γ point, dipole correction) then relaxed it for up to 12 steps, towards 0.12 eV/Å. Atoms tagged 0 stayed where the potentials put them, and those tagged 2 moved as one body. The undoped stacks' and crystalline oxides' values were calculated beforehand in the DFT code, with the same PAW files. A threshold shift is the vacuum step of a blank, which is the same stack with a layer of HfO₂, less this stack's.", "check_against_measurements": "This method missed its check: for six elements, differences between mean shifts were 0.32 V off, where 0.25 was allowed and predicting no change gives 0.44. That supports a large change's direction, and not its size. The other quantities are unchecked. No measured shift was compared for Zr.", "limits": "There is no silicon channel, gate metal or fixed charge, and the layer was put at the interface by hand. The potentials have no explicit long-range electrostatics. PET-MAD's energies favour large dipoles more than r²SCAN's do, so it probably exaggerates differences between layers. The slab's free faces can set its gap. The melt's height is fixed by an assumed volume for each oxide, which the added thickness mostly repeats.", "note": "This is one small glass. Its step scatters from glass to glass by 0.6 to 1.2 V, depending on the layer, so only the mean of many is a prediction. A state's shares are as the DFT code divides it among the atoms, and another division would give other shares.", "zero_of_the_shifts": "The blank only adds HfO₂ to HfO₂, which should shift nothing, yet its vacuum step lies 0.26 ± 0.05 V from that of the stack with no layer, for an unknown cause. So the zero of these shifts is unsure by about that much, and those from the blank were mostly more negative than the measured ones. This layer's mean shift is negative from the blank and positive from the stack with no layer, so the calculation doesn't show which way it moves a threshold.", "threshold_shift_of_all_cells_V": {"mean": -0.075, "standard_error": 0.065, "cells": 125, "mean_from_the_stack_with_no_layer": 0.199}, "r2SCAN": {"vacuum_step_hafnia_less_silica_eV": -1.791, "slab_gap_eV": 4.276, "highest_filled_state_shares": {"O": 0.94, "Si": 0.01, "Hf": 0.04, "Zr": 0.01}, "lowest_empty_state_shares": {"O": 0.35, "Si": 0.01, "Hf": 0.11, "Zr": 0.53}, "threshold_shift_V": 0.014, "largest_force_left_eV_per_angstrom": 0.306, "dopants": {"Zr": {"effective_coordination_number": 5.4, "oxygen_bond_angstrom": 2.069, "share_of_its_oxygens_on_Si": 0.49, "share_of_its_oxygens_on_Hf": 0.54}}, "Si_O_Si_bridges": 40, "oxygens_on_one_Si": 16, "O_O_bonds": 0}, "structure_from_the_learned_potentials": {"cell_angstrom": [10.5, 10.5, 30.0], "elements": "O O Si O Si Si Si O O O O Si O O O O O O O Si O Si O Si O Si Si O O Si O Si O O O O O Si O O Si O Si Si O O Si O O O O Si Si O O O Si O Si O O O O O O O O Si O Si Si O O O O O Hf O O Hf Hf Hf O O Hf O O O O O Hf O O Hf Hf Hf Hf O O O O O Hf O Hf O O O Hf O O O O O O O Hf Hf Hf Hf Hf O Hf Hf O O O O O O Hf O O Hf O O O Hf O O Hf O O O Zr Zr Zr O O Zr O O Zr Zr O O Zr O O O O Zr O O O O O O", "tags": "101011100100100101101010100100100100001110111010000001001110011101100010112121111111211222211212121111211221211222221111112121111111211112211111111111111111111111111111", "positions_angstrom": [[3.443, 1.496, 10.319], [4.858, 1.587, 7.873], [5.058, 6.99, 9.75], [4.294, 5.002, 6.952], [9.814, 5.321, 12.321], [3.614, 2.442, 11.65], [0.556, 10.492, 13.247], [9.667, 4.363, 6.356], [8.791, 8.791, 8.499], [5.126, 2.358, 12.153], [9.619, 6.216, 8.019], [8.195, 3.984, 6.977], [4.487, 6.541, 11.171], [8.882, 0.385, 5.405], [7.023, 5.058, 6.621], [9.348, 5.19, 10.753], [2.601, 3.229, 6.14], [2.682, 2.235, 13.001], [7.362, 3.602, 11.127], [2.325, 1.642, 6.241], [3.306, 4.032, 11.462], [7.65, 1.052, 6.25], [2.09, 10.054, 13.464], [9.894, 7.629, 8.756], [5.329, 7.255, 15.113], [5.708, 5.776, 7.208], [1.197, 8.036, 6.48], [9.504, 6.839, 12.747], [0.794, 8.129, 8.077], [0.125, 5.529, 6.926], [6.026, 8.239, 10.102], [8.999, 10.402, 8.505], [2.305, 1.253, 7.844], [6.138, 10.459, 11.408], [0.942, 1.291, 5.498], [7.701, 0.554, 7.802], [5.988, 5.991, 8.796], [3.509, 1.893, 8.751], [8.427, 1.344, 12.332], [10.284, 9.194, 12.73], [7.288, 4.156, 12.668], [0.524, 9.231, 5.627], [6.514, 8.919, 11.466], [3.069, 10.093, 14.718], [0.753, 4.828, 12.715], [8.339, 3.732, 8.574], [2.151, 7.195, 14.843], [3.242, 3.494, 8.76], [4.696, 9.592, 7.317], [5.389, 7.23, 6.547], [7.774, 2.646, 6.198], [4.857, 0.524, 6.615], [4.173, 8.086, 7.224], [8.094, 8.699, 11.533], [3.883, 7.493, 8.718], [3.593, 0.827, 5.632], [8.664, 3.844, 10.147], [4.591, 10.28, 14.311], [9.546, 8.131, 11.775], [1.544, 5.079, 7.586], [6.196, 0.616, 5.717], [9.779, 2.728, 10.464], [6.906, 3.164, 13.926], [10.206, 7.691, 10.362], [0.556, 6.672, 5.859], [9.278, 0.273, 10.041], [7.319, 2.139, 16.581], [10.387, 0.167, 5.985], [2.803, 8.039, 6.364], [2.924, 4.26, 7.355], [9.582, 1.33, 11.224], [10.269, 0.291, 7.595], [5.114, 2.664, 21.302], [8.504, 0.908, 21.796], [6.137, 4.434, 22.772], [2.674, 0.698, 15.85], [1.862, 6.181, 23.748], [5.04, 6.213, 21.36], [4.559, 6.115, 17.606], [1.486, 5.994, 20.108], [6.442, 5.8, 18.2], [3.604, 0.843, 17.773], [8.134, 4.475, 17.94], [8.51, 7.936, 21.759], [9.548, 0.932, 23.526], [5.53, 0.883, 18.68], [7.867, 2.502, 19.849], [6.136, 0.934, 22.779], [8.334, 2.682, 23.873], [3.192, 7.932, 23.71], [7.025, 6.187, 22.153], [2.383, 9.625, 18.209], [6.107, 4.427, 16.568], [1.863, 9.678, 23.752], [3.929, 7.892, 21.672], [7.026, 2.683, 22.154], [1.862, 2.681, 19.876], [8.332, 6.176, 23.869], [7.521, 6.113, 20.084], [1.763, 2.076, 17.86], [7.545, 9.714, 20.075], [10.128, 9.358, 19.847], [9.549, 4.433, 23.513], [0.584, 7.434, 14.98], [6.265, 2.747, 18.193], [3.188, 0.93, 23.699], [0.111, 2.674, 22.81], [6.548, 5.541, 12.736], [7.026, 9.684, 22.157], [8.49, 4.334, 21.768], [2.637, 6.038, 21.91], [8.331, 9.678, 23.879], [0.11, 6.18, 22.813], [0.11, 9.678, 22.821], [6.135, 7.934, 22.78], [0.823, 4.427, 24.586], [4.135, 4.442, 21.823], [4.149, 0.961, 21.899], [5.775, 9.339, 19.011], [8.925, 4.49, 19.768], [4.048, 4.612, 16.212], [4.925, 9.478, 17.062], [9.548, 7.932, 23.522], [8.776, 7.853, 19.557], [3.19, 4.434, 23.698], [1.966, 7.937, 20.691], [0.485, 1.174, 20.258], [2.673, 9.898, 21.87], [2.216, 3.651, 15.402], [2.924, 4.411, 20.017], [5.997, 9.062, 15.146], [5.137, 9.717, 21.143], [0.822, 0.932, 24.595], [9.086, 0.7, 19.76], [6.967, 7.851, 18.341], [9.682, 2.733, 15.824], [9.997, 6.278, 20.048], [1.862, 2.679, 23.746], [0.821, 7.927, 24.593], [4.304, 8.081, 19.431], [1.586, 9.808, 20.048], [0.347, 3.976, 19.722], [1.863, 6.713, 18.382], [2.62, 2.604, 21.86], [9.328, 7.49, 15.893], [6.511, 1.209, 12.865], [4.924, 6.553, 13.155], [9.051, 0.469, 17.783], [7.02, 0.396, 14.637], [3.282, 7.725, 17.547], [8.049, 9.038, 15.731], [5.962, 8.375, 12.934], [1.129, 2.164, 15.95], [2.535, 4.263, 13.255], [9.607, 7.574, 17.768], [8.826, 4.386, 13.231], [7.964, 3.93, 15.616], [0.452, 1.051, 12.039], [5.784, 4.32, 19.298], [4.342, 4.751, 14.27], [0.014, 0.544, 14.73], [8.607, 0.699, 15.875], [2.693, 6.221, 16.022], [2.767, 6.703, 13.448], [8.318, 5.865, 15.637], [3.152, 0.983, 19.842], [4.314, 2.733, 17.297], [2.828, 8.616, 15.464]]}, "structure_after_r2SCAN": {"cell_angstrom": [10.5, 10.5, 30.0], "elements": "O O Si O Si Si Si O O O O Si O O O O O O O Si O Si O Si O Si Si O O Si O Si O O O O O Si O O Si O Si Si O O Si O O O O Si Si O O O Si O Si O O O O O O O O Si O Si Si O O O O O Hf O O Hf Hf Hf O O Hf O O O O O Hf O O Hf Hf Hf Hf O O O O O Hf O Hf O O O Hf O O O O O O O Hf Hf Hf Hf Hf O Hf Hf O O O O O O Hf O O Hf O O O Hf O O Hf O O O Zr Zr Zr O O Zr O O Zr Zr O O Zr O O O O Zr O O O O O O", "tags": "101011100100100101101010100100100100001110111010000001001110011101100010112121111111211222211212121111211221211222221111112121111111211112211111111111111111111111111111", "positions_angstrom": [[3.378, 1.415, 10.308], [4.858, 1.587, 7.873], [5.107, 7.022, 9.71], [4.294, 5.002, 6.952], [9.83, 5.304, 12.193], [3.414, 2.217, 11.739], [0.907, 10.314, 12.904], [9.667, 4.363, 6.356], [8.791, 8.791, 8.499], [4.77, 1.909, 12.517], [9.619, 6.216, 8.019], [8.195, 3.984, 6.977], [4.578, 6.487, 11.104], [8.882, 0.385, 5.405], [7.023, 5.058, 6.621], [9.169, 5.156, 10.711], [2.601, 3.229, 6.14], [2.294, 2.281, 13.02], [7.362, 3.331, 11.101], [2.325, 1.642, 6.241], [3.397, 3.812, 11.423], [7.65, 1.052, 6.25], [2.502, 10.036, 12.919], [9.894, 7.629, 8.756], [5.426, 7.235, 14.971], [5.708, 5.776, 7.208], [1.197, 8.036, 6.48], [9.408, 6.783, 12.718], [0.794, 8.129, 8.077], [0.125, 5.529, 6.926], [6.138, 8.231, 10.061], [8.999, 10.402, 8.505], [2.305, 1.253, 7.844], [6.379, 10.479, 11.342], [0.942, 1.291, 5.498], [7.701, 0.554, 7.802], [5.988, 5.991, 8.796], [3.509, 1.893, 8.751], [8.636, 1.203, 12.541], [10.701, 8.91, 12.613], [7.392, 4.053, 12.568], [0.524, 9.231, 5.627], [6.766, 8.942, 11.347], [3.409, 9.964, 14.235], [0.845, 4.961, 12.377], [8.339, 3.732, 8.574], [2.396, 7.093, 14.548], [3.242, 3.494, 8.76], [4.696, 9.592, 7.317], [5.389, 7.23, 6.547], [7.774, 2.646, 6.198], [4.857, 0.524, 6.615], [4.173, 8.086, 7.224], [8.362, 8.822, 11.406], [3.883, 7.493, 8.718], [3.593, 0.827, 5.632], [8.647, 3.735, 10.129], [4.944, 9.991, 13.863], [9.69, 8.043, 11.721], [1.544, 5.079, 7.586], [6.196, 0.616, 5.717], [9.82, 2.726, 10.57], [6.971, 3.089, 13.783], [10.292, 7.521, 10.328], [0.556, 6.672, 5.859], [9.111, 0.38, 10.007], [7.853, 2.139, 16.321], [10.387, 0.167, 5.985], [2.803, 8.039, 6.364], [2.924, 4.26, 7.355], [9.598, 1.27, 11.25], [10.269, 0.291, 7.595], [5.606, 2.529, 20.723], [8.989, 0.76, 21.26], [6.618, 4.31, 22.225], [3.149, 0.636, 15.319], [2.343, 6.056, 23.202], [5.516, 6.093, 20.839], [4.958, 5.953, 17.29], [1.925, 5.884, 19.614], [6.929, 5.745, 17.607], [3.973, 0.701, 17.277], [8.709, 4.434, 17.404], [8.988, 7.823, 21.225], [10.028, 0.807, 22.98], [5.923, 0.755, 18.213], [8.321, 2.381, 19.367], [6.616, 0.809, 22.232], [8.814, 2.557, 23.327], [3.673, 7.808, 23.164], [7.506, 6.062, 21.607], [2.759, 9.507, 17.72], [6.438, 4.232, 16.205], [2.343, 9.553, 23.206], [4.389, 7.755, 21.151], [7.507, 2.558, 21.608], [2.298, 2.567, 19.288], [8.812, 6.052, 23.322], [7.976, 6.086, 19.518], [2.145, 1.93, 17.299], [7.992, 9.604, 19.538], [10.561, 9.261, 19.352], [10.03, 4.308, 22.967], [0.835, 6.966, 14.62], [6.603, 2.642, 17.804], [3.669, 0.805, 23.153], [0.592, 2.55, 22.264], [6.791, 5.493, 12.492], [7.506, 9.559, 21.61], [8.951, 4.254, 21.238], [3.131, 5.896, 21.373], [8.812, 9.553, 23.333], [0.591, 6.055, 22.266], [0.59, 9.553, 22.275], [6.616, 7.809, 22.234], [1.303, 4.303, 24.04], [4.612, 4.313, 21.249], [4.612, 0.849, 21.355], [6.185, 9.261, 18.558], [9.384, 4.422, 19.25], [4.383, 4.504, 15.916], [5.222, 9.405, 16.647], [10.028, 7.808, 22.976], [9.22, 7.779, 19.0], [3.671, 4.309, 23.152], [2.352, 7.816, 20.282], [0.932, 1.068, 19.731], [3.165, 9.777, 21.343], [2.492, 3.773, 15.133], [3.384, 4.286, 19.451], [6.385, 8.935, 14.865], [5.615, 9.598, 20.639], [1.303, 0.808, 24.049], [9.55, 0.603, 19.224], [7.338, 7.816, 17.738], [10.101, 2.62, 15.268], [10.44, 6.204, 19.475], [2.342, 2.554, 23.2], [1.302, 7.802, 24.047], [4.698, 8.008, 18.974], [2.015, 9.675, 19.561], [0.789, 3.876, 19.279], [2.305, 6.694, 17.956], [3.103, 2.492, 21.315], [9.555, 7.362, 15.364], [6.513, 1.15, 12.911], [5.189, 6.495, 13.007], [9.463, 0.292, 17.249], [7.055, 0.44, 14.702], [3.766, 7.641, 17.067], [8.474, 9.009, 15.047], [6.377, 8.243, 12.794], [1.571, 2.079, 15.284], [2.628, 4.452, 13.065], [9.992, 7.578, 17.195], [8.959, 4.278, 13.148], [8.379, 3.865, 15.354], [0.577, 0.78, 11.676], [6.385, 4.272, 18.858], [4.594, 4.707, 13.95], [0.447, 0.332, 14.387], [8.998, 0.648, 15.393], [3.083, 6.18, 15.678], [2.997, 6.635, 13.14], [8.234, 5.918, 15.453], [3.572, 0.859, 19.335], [4.65, 2.638, 16.948], [2.942, 8.582, 15.03]]}, "run_times": ["melt and quench of 2 cells with the learned potential PET-MAD, 64 runs (168 atoms): 2,068 to 5,684 s each on 4 vCPUs (AMD EPYC, Intel Xeon).", "r²SCAN relaxation, 127 runs (168 atoms): 86 to 1,013 s each on 16 vCPUs (AMD EPYC, Intel Xeon).", "HSE06 single point, 4 runs (168 atoms): 453 to 601 s each on 16 vCPUs (AMD EPYC)."]}